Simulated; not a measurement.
{"formula": "Ni12SnGe3", "space_group": "P4/mmm", "property": "orbital make-up of the electronic states", "method": {"name": "r²SCAN, with Löwdin's projections of the states", "program": "our DFT code", "known_error": "In our tests on 61 crystals, our DFT code and VASP agreed within 0.05 eV on a centre and 1 point on a share nine times in ten, but another choice of orbitals often changes a share by 10 to 60% of itself, and typically moves a centre by 0.1 eV, or by 0.3 for an early metal's d and 0.7 for a metal's p."}, "notes": ["Our DFT code projects the states on free atoms' orbitals, made orthogonal by Löwdin's method, and our own script averages over energy, so counts and shares are approximate.", "A shell's centre is the mean energy of the middle 80% of its filled states, over all its element's atoms, and its marks are the means around their 10% and 90% points. Its count includes its share of the bonds, so a formally empty shell has one too.", "Energies are from the Fermi level, and states are counted down to −12 eV, or −17 for Sn 5s, Sn 5p, Ge 4s and Ge 4p. A shell may have gaps between its marks, so its centre is a mean and needn't be a level. Weight in a distant band can pull a mark far out, and the centre too.", "Densities of states are of both spins, and are converged to about 5%, except beside narrow peaks and in dips. Those at the Fermi level are averaged over about 0.1 eV, so beside a steep edge they take in its tail.", "The rest of the states lies in shells that aren't named, such as most elements' outer s, or in no orbital, as between the atoms. Most metals' empty p shells aren't projected on, so their neighbours' counts and shares take in part of that weight.", "These states are calculated without spin–orbit coupling, which would split Sn 5p."], "caution": "The crystal's structure or ground state is in some doubt; see the notes after the results.", "values": {"filled_shells": {"Ni 3d": {"electrons_per_atom": 8.9, "centre_eV": -1.95, "lower_mark_eV": -3.9, "upper_mark_eV": -0.6}, "Sn 5s": {"electrons_per_atom": 1.5, "centre_eV": -8.68, "lower_mark_eV": -10.9, "upper_mark_eV": -2.9}, "Sn 5p": {"electrons_per_atom": 2.9, "centre_eV": -4.75, "lower_mark_eV": -7.6, "upper_mark_eV": -2.2}, "Ge 4s": {"electrons_per_atom": 1.5, "centre_eV": -9.79, "lower_mark_eV": -11.7, "upper_mark_eV": -3.4}, "Ge 4p": {"electrons_per_atom": 3.0, "centre_eV": -4.94, "lower_mark_eV": -7.3, "upper_mark_eV": -2.4}}, "states_at_the_fermi_level_per_eV_per_atom": 0.44, "mean_states_per_eV_per_atom_in_ranges_from_the_fermi_level": {"−1.5 to 0 eV": 2.07, "−0.3 to 0 eV": 0.83, "0 to 0.3 eV": 0.29, "0 to 1.5 eV": 0.45}, "shares_at_the_fermi_level_percent": {"Ni 3d": 95, "Ge 4p": 3, "Sn 5p": 1, "the rest": 1}, "states_at_the_fermi_level_per_eV_per_atom_of_its_element": {"Ni 3d": 0.56, "Sn 5s": 0.001, "Sn 5p": 0.067, "Ge 4s": 0.0, "Ge 4p": 0.065}}, "structure": {"cell": {"a": 3.579, "c": 14.244}, "sites": [["Ni", "1a", 0, 0, 0], ["Ni", "1b", 0, 0, 0.5], ["Ni", "2g", 0, 0, 0.256], ["Ni", "4i", 0, 0.5, 0.1345], ["Ni", "4i", 0, 0.5, 0.3778], ["Sn", "1c", 0.5, 0.5, 0], ["Ge", "1d", 0.5, 0.5, 0.5], ["Ge", "2h", 0.5, 0.5, 0.2551]], "relaxed_in": "r²SCAN", "starting_structure": "a calculated one from the Alexandria database"}, "ground_state": {"method": "r²SCAN", "program": "our DFT code", "energy_above_hull_meV_per_atom": 8, "magnetic_order": "ferromagnetic", "kind_of_order_is_decided_in_this_method": false}, "notes_on_the_results": {"notes": ["Within 1.5 eV of the Fermi level the density of states, per eV and atom and averaged over about 0.1 eV, is highest (3.61) at −1.25 eV. It stays above half of that from −1.58 to −0.68 eV, which reaches beyond those 1.5 eV. Within 1.5 eV of the Fermi level it is lowest (0.25) at +0.20 eV.", "The remaining notes are on the crystal's structure and ground state.", "The magnetic order is undecided, since the lowest states are too close to rank with confidence. DFT often gives a metal weak moments that the real one lacks, so this one's may not be real."]}, "run_times": {"this_property": ["Our DFT code, r²SCAN single point with density of states (16 atoms, 300 k-points, 1,620-point k-mesh for the density of states, spin-polarised): 85 s on 16 vCPUs (AMD EPYC)."]}}